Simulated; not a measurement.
{"formula": "EuVO4", "space_group": "I4_1/amd", "property": "magnetic ordering temperature, exchange couplings and magnons", "method": {"name": "r²SCAN+U (U = 5.4 eV on Eu) linear response, with a classical Monte Carlo", "program": "The DFT code and UppASD 6.0.2", "known_error": "Our tests had too few crystals with such spins to give its error."}, "notes": ["These values belong to the calculated collinear order, which may well not be the real one, and another order would have others.", "The spins are turned slightly, with all the electrons free to relax, and the energy is mapped on E = −Σ J e·e over pairs of unit vectors, so a positive J favours parallel spins.", "The response is on a k-mesh of 125 points, with 132 empty bands and a smearing of 0.05 eV.", "The Curie–Weiss temperature is much rougher than an ordering temperature, and can have the wrong sign where couplings compete.", "With the same couplings, quantum spins S would have mean-field and Curie–Weiss temperatures (S + 1)/S times as large as these classical ones.", "The model leaves out the spins' dipolar energy, which matters where they order at a few kelvin.", "With a U the couplings and magnons may still be too strong. Classical spins order too low, which can hide that in the temperature.", "The remaining notes are on the crystal's structure and ground state.", "r²SCAN puts Eu's filled 4f levels too high, which narrows the gap of a compound of divalent Eu or closes it, and its volume can be 5% too small. It also binds trivalent Eu too weakly, by about 0.6 eV for each Eu atom beyond its usual error, in our test against measurement.", "Beside the open 4f shell of trivalent Ce, Eu or Yb, the gap in r²SCAN usually opens at the 4f levels, and was 4 to 8 times too narrow in our tests on five oxides.", "r²SCAN can choose the wrong magnetic order, or give one to a crystal that really has none."], "caution": "Some of these results are doubtful; see the notes after them.", "values": {"curie_temperature_K": null}, "structure": {"origin_choice": 2, "cell": {"a": 7.247, "c": 6.36}, "sites": [["Eu", "4a", 0, 0.75, 0.125], ["V", "4b", 0, 0.25, 0.375], ["O", "16h", 0, 0.0685, 0.2036]], "relaxed_in": "r²SCAN", "starting_structure": "a calculated one from the Materials Project"}, "ground_state": {"method": "r²SCAN", "program": "dft", "energy_above_hull_meV_per_atom": 0, "magnetic_order": "ferromagnetic", "kind_of_order_is_decided_in_this_method": false}, "notes_on_the_results": {"notes": ["None of the figures below is given as a value, since its Eu has the moment of the trivalent ion, whose real orbital moment cancels its spin, so that the real crystal may lack the model's spins on Eu.", "In this calculation it is an insulator. Its spins are Eu 6.00 μB, with what they induce around them.", "The chief couplings in meV, each with the first atom's number of such neighbours: Eu–Eu −0.08 (4 at 3.96 Å), +0.01 (8 at 6.03 Å).", "All of one atom's couplings add up to: Eu −0.26 meV. The model fades them out between 7 and 14 Å, and each sum is of the faded ones, though the chief couplings are given whole.", "Cooled in UppASD, the model ends in another collinear order, 0.34 meV per spin below this order. In that state the Eu–Eu pairs at 3.96 Å that are parallel in this order have a mean cosine of −1.00, and the Eu–Eu pairs at 5.99 Å that are parallel in this order have a mean cosine of −1.00.", "In a classical Monte Carlo (UppASD) the cooled state orders at 1.1 K, against 1.6 K in mean field. That state isn't the collinear order that was calculated. Couplings from small turns may not hold so far from the calculated order, so they suggest only that turning some spins would lower it. The Curie–Weiss temperature is −1.0 K.", "In our tests this response put near neighbours' couplings up to about 4 meV too far in favour of the order that it started from. With couplings as weak as these, that can decide whether the order is stable, and raise its temperature and its magnons' energies and speeds.", "The remaining notes are on the crystal's structure and ground state.", "Its Eu has a moment of about 6 μB, which marks it as trivalent, or nearly so. The real trivalent ion has no moment in its ground state, since its orbital moment, which is left out here, cancels its spin. r²SCAN also puts its one empty majority-spin 4f level at or just above the Fermi level, which closes any real gap or makes it far too narrow.", "The magnetic order is undecided, since the lowest states are too close to rank with confidence.", "The gap depends on the order: in r²SCAN and on the same k-points, another state, with opposed spins and no net moment, has a gap that is 0.17 eV wider.", "A distortion to a lower symmetry strains the crystal by up to 0.5% and shifts atoms by up to 0.02 Å, which is averaged out in the structure that is given."]}, "run_times": {"this_property": ["r²SCAN+U single point (12 atoms, 105 k-points, spin-polarised, light settings): 38 s on 4 vCPUs (AMD EPYC).", "r²SCAN+U single point with exchange couplings (12 atoms, 5×5×5 k-mesh, spin-polarised): 1.7 min on 16 vCPUs (AMD EPYC).", "UppASD, classical Heisenberg Monte Carlo temperature scan with the model's ground state (2 spins and 136 couplings per cell, supercells of some thousands of spins): 19 s on 16 vCPUs (Intel Xeon).", "Together these used 35 vCPU-minutes."]}}